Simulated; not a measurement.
{"formula": "Cs2MgCdP2", "space_group": "P-4m2", "property": "relaxed structure and formation energy", "method": {"name": "r²SCAN+rVV10", "program": "dft"}, "notes": ["The hull is built from a list of measured and predicted phases of these elements, in the same method. Most of those were relaxed by a learned potential and then loosely by DFT, which in a few left the potential's cell as it was.", "Our list of phases has no other structure of this formula, so none was compared.", "The gap in r²SCAN+rVV10 is typically 20 to 30% too narrow, by our tests."], "structure": {"cell": {"a": 4.501, "c": 8.488}, "sites": [["Cs", "2g", 0, 0.5, 0.3577], ["Mg", "1a", 0, 0, 0], ["Cd", "1b", 0.5, 0.5, 0], ["P", "2g", 0, 0.5, 0.8286]], "relaxed_in": "r²SCAN+rVV10", "before_relaxation": {"source": "a calculated one from the Open Quantum Materials Database", "space_group": "P-4m2", "cell": {"a": 4.485, "c": 9.179}, "sites": [["Cs", "2g", 0, 0.5, 0.3373], ["Mg", "1a", 0, 0, 0], ["Cd", "1b", 0.5, 0.5, 0], ["P", "2g", 0, 0.5, 0.8375]]}}, "values": {"formation_energy_eV_per_atom": -0.659, "energy_above_hull_meV_per_atom": 0, "cohesive_energy_eV_per_atom": 2.62, "band_gap_eV": 1.12, "gap_is_direct": false, "least_direct_gap_eV": 1.17, "density_g_per_cm3": 4.49, "volume_Å3_per_atom": 28.66, "magnetic_order": "none", "dimensions_of_bonding": 3, "is_polar": false, "nearest_neighbours_Å": {"Cd–P": 2.68, "Mg–P": 2.68, "Cs–P": 3.55}, "neighbours": {"Cs": "5 P (4 at 3.55 and 1 at 4.00 Å), 2 Mg at 3.78 Å, 2 Cd at 3.78 Å and 4 Cs at 4.00 Å [1 more P at 4.49 Å]", "Mg": "4 P at 2.68 Å and 4 Cd at 3.18 Å [MgP₄ tetrahedron, angles 107 to 114°]", "Cd": "4 P at 2.68 Å and 4 Mg at 3.18 Å [CdP₄ tetrahedron, angles 107 to 114°]", "P": "2 Mg at 2.68 Å, 2 Cd at 2.68 Å and 5 Cs (4 at 3.55 and 1 at 4.00 Å)"}, "lowest_mixture_of_other_formulas": [{"formula": "CsCdP", "space_group": "P4/nmm", "share_of_atoms": 0.5, "formation_energy_eV_per_atom": -0.491, "structure_is_from": "OQMD"}, {"formula": "CsMgP", "space_group": "P4/nmm", "share_of_atoms": 0.5, "formation_energy_eV_per_atom": -0.815, "structure_is_by_analogy": true}], "energy_above_that_mixture_meV_per_atom": -6}, "notes_on_the_results": {"notes": ["DFT reaches this structure both by itself and after a learned potential has taken the relaxation's first steps. No distortion of lower symmetry was looked for, except any that an order of spins or orbitals brings, so the crystal may be unstable against one.", "Through its 4 P, Mg shares edges with 4 Cd, and corners with 4 Mg (Mg–P–Mg 114°). Through its 4 P, Cd shares edges with 4 Mg, and corners with 4 Cd (Cd–P–Cd 114°). That count leaves out Cs.", "The crystal's strongest bonds, judged by their lengths, formed layers before its relaxation, and now form a three-dimensional network. A bond that joins them, Cs–P, has shortened from 4.59 to 4.00 Å.", "The formation energy is relative to bcc Cs, hcp Mg, hcp Cd and black P (measured enthalpies usually start from red P or else from white P, which lies higher).", "The relaxed crystal is itself among the listed phases, one from OQMD.", "No moments survive from a start with parallel spins.", "The band gap is indirect, from Z to Γ. The least direct gap lies at Γ."], "on_the_method": {"known_error": "On compounds with a large volume per atom in our tests, it missed measured formation enthalpies by 0.06 eV per atom and volumes by 1.7% on average. Its competing phases and elements may have used any of our builds. Put on one zero, their energies agreed within 0.13 meV per atom in nine of ten, but about one magnetic run in fifty ended in another state."}}, "run_times": {"relaxation_and_ground_state": ["The learned potential PET-MAD, first guess at the structure, which DFT may not use (6 atoms): 18 s on 4 vCPUs (AMD EPYC).", "r²SCAN+rVV10 single point, 3 runs (6 atoms): from 11 s (192 k-points) to 12 s (75 k-points, spin-polarised) on 4 vCPUs (Intel Xeon), summing to 35 s.", "r²SCAN+rVV10 relaxation, 3 runs (6 atoms): from 11 s (36 k-points, 2 steps) to 16 s (36 k-points, 6 steps) on 4 vCPUs (Intel Xeon), summing to 43 s.", "r²SCAN+rVV10 single point with band energies, 2 runs (6 atoms, 75 k-points): 9 s (bands at 12 k-points) and 23 s (bands at 59 k-points) on 4 vCPUs (Intel Xeon).", "Together these used 8.5 vCPU-minutes."]}}